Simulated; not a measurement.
{"formula": "Na2VOF4", "space_group": "C2/c", "property": "electric field gradients and quadrupole couplings", "method": {"name": "r²SCAN+U (U = 1 eV on V)", "program": "dft", "known_error": "In our tests on 74 crystals, none a known magnet or with a U, 83 quadrupole couplings lay typically 10% from the measured ones, but small ones can be far off, and in four salts with nearly degenerate d orbitals Fe's Mössbauer splittings were mostly 1.6 to 3 times too large."}, "notes": ["The gradients are for atoms at rest. Vzz is the tensor's principal value of largest size. A coupling is the size of eQVzz/h, for the isotope's tabulated quadrupole moment Q (Stone, IAEA, INDC(NDS)-0833, 2021). A site's number counts its element's sites in the structure's order.", "The gradients are those of the magnetic state, whose order, uneven filling of the orbitals or slight distortion can give a site a gradient or an asymmetry that the structure's symmetry forbids. Where it makes a site's atoms differ, the largest is given. An NQR line leaves out the hyperfine field of that order, which would split it.", "The remaining notes are on the crystal's structure and ground state.", "In our tests on five chlorides and bromides, the gap in r²SCAN with a U was up to 1.5 eV too narrow. We have tested no fluoride, whose gap may be several eV too narrow.", "r²SCAN+U can choose the wrong magnetic order, or give one to a crystal that really has none.", "A U can give moments to a compound with one d electron that really has none, as it does the metal SrVO₃, and VO₂, whose ions really pair."], "caution": "The crystal's structure or ground state is in some doubt; see the notes after the results.", "structure": {"cell": {"a": 12.628, "b": 10.198, "c": 6.722, "beta": 107.11}, "sites": [["Na", "8f", 0.1019, 0.1062, 0.1241], ["Na", "8f", 0.1667, 0.4039, 0.0312], ["V", "8f", 0.1347, 0.2626, 0.5818], ["O", "8f", 0.0133, 0.3263, 0.5116], ["F", "8f", 0.0932, 0.0909, 0.4611], ["F", "8f", 0.1544, 0.1877, 0.8494], ["F", "8f", 0.1885, 0.3027, 0.3437], ["F", "8f", 0.2121, 0.4151, 0.7271]], "relaxed_in": "r²SCAN+U (U = 1 eV on V)", "starting_structure": "a calculated one from the Materials Project"}, "values": {"sites": {"Na1": {"Vzz_1e21_V_per_m2": 0.59, "asymmetry": 0.33, "Vzz_axis": "at 37° to its shortest bond (to F)", "isotope": "23Na", "quadrupole_coupling_size_MHz": 1.48, "highest_NQR_line_MHz": 0.753}, "Na2": {"Vzz_1e21_V_per_m2": 0.79, "asymmetry": 0.49, "Vzz_axis": "at 68° to its shortest bond (to F)", "isotope": "23Na", "quadrupole_coupling_size_MHz": 1.98, "highest_NQR_line_MHz": 1.03}, "V": {"Vzz_1e21_V_per_m2": 5.07, "asymmetry": 0.08, "isotope": "51V", "quadrupole_coupling_size_MHz": 6.38, "highest_NQR_line_MHz": 1.37}, "O": {"Vzz_1e21_V_per_m2": -1.8, "asymmetry": 0.11, "isotope": "17O", "quadrupole_coupling_size_MHz": 1.11, "highest_NQR_line_MHz": 0.333}, "F1": {"Vzz_1e21_V_per_m2": 6.56, "asymmetry": 0.15}, "F2": {"Vzz_1e21_V_per_m2": 7.45, "asymmetry": 0.3}, "F3": {"Vzz_1e21_V_per_m2": 6.39, "asymmetry": 0.56}, "F4": {"Vzz_1e21_V_per_m2": 6.56, "asymmetry": 0.09}}}, "ground_state": {"method": "r²SCAN+U", "program": "dft", "energy_above_hull_meV_per_atom": 0, "magnetic_order": "ferromagnetic", "kind_of_order_is_decided_in_this_method": false}, "notes_on_the_results": {"notes": ["The remaining notes are on the crystal's structure and ground state.", "The magnetic order is undecided, since the lowest states are too close to rank with confidence.", "The gap depends on the order: in r²SCAN+U and on the same k-points, another state, with opposed spins and no net moment, has a gap that is 0.08 eV wider.", "The electrons with a U may settle in several states, and this is the lowest that a search found in this cell."]}, "run_times": {"this_property": ["r²SCAN+U single point with electric field gradients (32 atoms, 108 k-points, spin-polarised): 55 s on 16 vCPUs (AMD EPYC)."]}}